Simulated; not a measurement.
{"formula": "Li2AgGeF8", "space_group": "Cmmm", "property": "relaxed structure and formation energy", "method": {"name": "r²SCAN", "program": "dft", "known_error": "On oxides and halides in our tests, it missed measured formation enthalpies by 0.07 eV per atom and volumes by 1% on average. Its competing phases and elements may have used any of our builds. Put on one zero, their energies agreed within 0.13 meV per atom in nine of ten, but about one magnetic run in fifty ended in another state."}, "notes": ["A learned potential took the relaxation's first steps, and DFT finished it. No distortion of lower symmetry was looked for, except any that an order of spins or orbitals brings, so the crystal may be unstable against one.", "The hull is built from a list of measured and predicted phases of these elements, in the same method. Most of those were relaxed by a learned potential and then loosely by DFT, which in a few left the potential's cell as it was.", "In our tests the cohesive energies of 22 transition metals missed by 0.4 eV per atom on average, and a compound carries its elements' errors in proportion.", "A label such as F1 counts that element's sites, in the structure's order.", "The formation energy is relative to bcc Li, fcc Ag, diamond Ge and F₂ molecules.", "Our list of phases has no other structure of this formula, so none was compared.", "Its gap is called direct or indirect in the zone of the magnetic cell, which is twice as large as the crystal's primitive cell and folds its bands.", "r²SCAN can choose the wrong magnetic order, or give one to a crystal that really has none."], "caution": "Some of these results are doubtful; see the notes after them.", "values": {"formation_energy_eV_per_atom": -2.514, "energy_above_hull_meV_per_atom": 44, "cohesive_energy_eV_per_atom": 3.93, "band_gap_eV": 1.32, "gap_is_direct": false, "least_direct_gap_eV": 1.34, "density_g_per_cm3": 4.2, "volume_Å3_per_atom": 11.41, "magnetic_order": "antiferromagnetic", "kind_of_order_is_decided_in_this_method": true, "net_moment_μB_per_formula_unit": 0.0, "dimensions_of_bonding": 3, "is_polar": false, "nearest_neighbours_Å": {"Ge–F": 1.79, "Li–F": 2.01, "Ag–F": 2.02}, "neighbours": {"Li": "6 F (4 at 2.01 and 2 at 2.21 Å) [LiF₆ octahedron, uneven bonds, angles 74 to 102°]", "Ag": "6 F (2 at 2.02 and 4 at 2.34 Å, the nearest two 180° apart)", "Ge": "6 F (2 at 1.79 and 4 at 1.82 Å) [GeF₆ octahedron]", "F1": "2 Li at 2.01 Å and 1 Ag at 2.02 Å", "F2": "1 Ge at 1.79 Å and 2 Li at 2.21 Å", "F3": "1 Ge at 1.82 Å, 1 Li at 2.01 Å and 1 Ag at 2.34 Å"}, "shortest_distances_of_other_pairs_Å": {"Li–Li": 3.2, "Ag–Ge": 3.27, "Li–Ag": 3.6, "Li–Ge": 3.64}, "lowest_mixture_of_other_formulas": [{"formula": "Li2GeF6", "space_group": "P4_2/mnm", "share_of_atoms": 0.75, "formation_energy_eV_per_atom": -2.968, "structure_is_from": "the Materials Project"}, {"formula": "AgF2", "space_group": "Pbca", "share_of_atoms": 0.25, "formation_energy_eV_per_atom": -1.328, "structure_is_from": "the Materials Project"}], "energy_above_that_mixture_meV_per_atom": 44}, "structure": {"cell": {"a": 6.459, "b": 6.474, "c": 6.549}, "sites": [["Li", "4k", 0, 0, 0.2444], ["Ag", "2b", 0.5, 0, 0], ["Ge", "2c", 0.5, 0, 0.5], ["F", "4g", 0.1877, 0, 0], ["F", "4h", 0.2235, 0, 0.5], ["F", "8n", 0, 0.3049, 0.3009]], "relaxed_in": "r²SCAN", "before_relaxation": {"source": "a calculated one from the Alexandria database", "space_group": "Cmmm", "cell": {"a": 6.562, "b": 6.668, "c": 6.664}, "sites": [["Li", "4k", 0, 0, 0.2468], ["Ag", "2b", 0.5, 0, 0], ["Ge", "2c", 0.5, 0, 0.5], ["F", "4g", 0.1871, 0, 0], ["F", "4h", 0.2231, 0, 0.5], ["F", "8n", 0, 0.3069, 0.3014]]}}, "notes_on_the_results": {"notes": ["Through its 6 F, Li shares edges with 2 Li, and corners with 4 Ag and 4 Ge. Through its 6 F, Ag shares edges with 2 Ge, and corners with 8 Li. Through its 6 F, Ge shares edges with 2 Ag, and corners with 8 Li.", "Without a U, the gap in r²SCAN of a compound with moments on an open d shell can be several times too narrow."]}, "run_times": {"relaxation_and_ground_state": ["The learned potential PET-MAD, first guess at the structure, which DFT may not use (12 atoms): 10 s on 4 vCPUs (Intel Xeon).", "r²SCAN single point, 10 runs: from 7 s (12 atoms, 96 k-points, light settings) to 31 s (12 atoms, 256 k-points, spin-polarised) on 4 vCPUs (Intel Xeon), summing to 2.9 min.", "r²SCAN single point, 3 runs (24 atoms, spin-polarised): from 4 s (48 k-points, light settings) to 16 s (128 k-points) on 16 vCPUs, summing to 30 s.", "r²SCAN relaxation (12 atoms, 150 k-points, spin-polarised, 7 steps): 5 s on 16 vCPUs (AMD EPYC).", "r²SCAN single point with band energies, 3 runs (24 atoms, 128 k-points, spin-polarised): from 19 s (bands at 17 k-points) to 37 s (bands at 96 k-points) on 16 vCPUs (Intel Xeon), summing to 86 s.", "Together these used 44 vCPU-minutes."]}}